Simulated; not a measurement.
{"title": "On Ru(0001) with an adatom, one Ru atom takes 2 Cl and then 1 CO", "sort": "ligands on a metal's adatom", "process": "A model of a step in thermal atomic layer etching. Materials and reagents are varied systematically, so this pair needn't be a known or workable etch.", "surface": "Ru(0001) with an adatom. The reacting atom is the added Ru. It starts with 3 Ru as neighbours.", "notation": "Each energy is that of its equation's right side less the left, so it's negative where energy is released. What isn't in square brackets is a gas.", "series": [{"series": "On metals with an adatom, a metal atom takes 2 Cl and then 1 CO", "what_changes": "the surface", "here": "Ru(0001) with an adatom"}, {"series": "On Ru(0001) with an adatom, one Ru atom takes 2 Cl and then one CO after another", "what_changes": "their number", "here": 1}], "method": {"slab": "The slab was cut from the crystal at r²SCAN+rVV10's lattice, with 3 atomic layers, of which the lowest is held at the bulk's places. One further atom sits where the crystal would go on. For this record DFT relaxed all but the 25 held atoms of the slab's 76 (Ru₇₆), in a periodic cell of 13.49 by 13.49 Å at 60° (1.57 nm²) that is 25 Å high.", "dft": "Plane-wave PAW DFT in our DFT code, with a cutoff of 570 eV (around which the plane waves fade out), a 3×3 mesh of k-points centred on Γ, Gaussian smearing of 0.1 eV and a dipole correction. Each gas is one molecule in a box, at the same cutoff. Structures were converged on r²SCAN+rVV10's own forces, to 0.03 eV/Å unless a doubt says otherwise, by our optimiser, in which a learned potential only chooses the next point. Each energy is then a single point with a search for lower electronic states, magnetic ones included. The values in rev-vdW-DF2 and RPBE are such single points on r²SCAN+rVV10's structures, and not those methods' own minima or saddles. RPBE has no dispersion term, so can put a state that dispersion binds, as it does a large adsorbed molecule, far too high.", "search": "Each changed surface was searched with the potential PET-MAD-S 1.6, learned from r²SCAN without spin, with D3(BJ) added, in 144 relaxations from random starts, short hot dynamics and ligands placed anew. The lowest forms were then annealed and ranked again by a second learned potential, for further starts. Only forms in which every ligand is whole and bonded to the reacting atom, and no other metal atom has moved by over 1.6 Å, were counted. Each ligand also had to be no more than 0.3 Å further from the adatom than from the terrace. Molecules' shapes and spins were searched with the learned potential OrbMol-v2. DFT relaxed the lowest one or few of each, and its own lowest is given. A lower form may exist.", "crystal": "The bulk crystal is Ru in the space group P6_3/mmc, relaxed in r²SCAN+rVV10, with a 20×20×11 mesh of k-points."}, "known_errors": ["This sort of step hasn't been checked against measurements on surfaces.", "A search with twice the effort and another seed led DFT to a form of one of the changed surfaces over 0.1 eV lower in 11 of 46 repeated cases (by up to 1.33 eV). Those repeats were made without any deeper search. On halides, slabs with 1.5 to 2.1 times the atoms changed 12 cases' energies by 0.076 eV on average (2.1% of their mean size), and by at most 0.22. VASP, on the same structures and where it found the same total moments, changed 26 cases' energies by 0.035 eV on average (1.3% of their mean size), and by at most 0.18. A finer k-mesh changed 24 cases' energies by 0.007 eV on average (0.2% of their mean size), and by at most 0.08.", "Molecules and crystals passed our check of the changes between like cases, against measured or tabulated enthalpies, which include the vibrations that these energies lack. r²SCAN+rVV10's mean errors, with their shares of the enthalpies' mean size, were 0.17 eV (5%) for 19 sublimations of halides, 0.10 eV (9%) for 13 gaseous dimers and adducts, 0.31 eV (33%) for 9 gas reactions that each exchange two to four F for Cl (half of it from InF₃ alone) and 0.33 eV (35%) for 4 reactions that form gaseous acetylacetonates. In the first two groups its values mostly lie above the enthalpies. On r²SCAN+rVV10's structures the four shares were 4, 8, 50 and 52% in HSE06-D3(BJ); 11, 10, 39 and 46% in rev-vdW-DF2; 43, 42, 41 and 53% in RPBE; 4, 5, 35 and 24% in ωB97M-V.", "No carbonyl was checked against measurements, and these methods may all bind CO far too strongly. The hybrids bind two CO to gaseous CoCl₂, NiCl₂ and CuCl 24 to 59% more weakly than r²SCAN+rVV10 does.", "Energies are electronic ones, extrapolated to no smearing, with no zero-point, thermal or entropy terms and no spin–orbit coupling. They hold for this slab and coverage, and the slab's size wasn't varied for this case.", "These are differences between minima. No barrier was calculated, nor any decomposition of the ligands, and each gas is the one written molecule, though some would condense or form larger ones."], "doubts": ["Some of these results are doubtful; see the notes after them."], "values": [{"quantity": "energy to take up the last ligand", "definition": "[the surface with 2 Cl on its Ru atom] + CO → [the surface with 2 Cl and 1 CO on its Ru atom]", "eV": {"r²SCAN+rVV10": -1.89, "rev-vdW-DF2": -1.64, "RPBE": -1.05}, "agreement": "The 2 methods with dispersion agree on the sign, and span 0.25 eV, or 13% of r²SCAN+rVV10's value. RPBE, without dispersion, has the same sign as r²SCAN+rVV10."}, {"quantity": "energy for the atom to leave with its ligands", "definition": "[the surface with 2 Cl and 1 CO on its Ru atom] → [the surface without its Ru atom] + RuCl₂(CO)", "eV": {"r²SCAN+rVV10": 4.74, "rev-vdW-DF2": 4.51, "RPBE": 2.54}, "agreement": "The 2 methods with dispersion agree on the sign, and span 0.23 eV, or 5% of r²SCAN+rVV10's value. RPBE, without dispersion, has the same sign as r²SCAN+rVV10."}, {"quantity": "energy of the whole removal from this site", "definition": "[the starting surface] + 2 HCl + CO → [the surface without its Ru atom] + RuCl₂(CO) + H₂", "eV": {"r²SCAN+rVV10": -0.53, "rev-vdW-DF2": -0.24, "RPBE": -0.65}, "agreement": "The 2 methods with dispersion agree on the sign, and span 0.29 eV, or 55% of r²SCAN+rVV10's value. RPBE, without dispersion, has the same sign as r²SCAN+rVV10."}, {"quantity": "energy of the whole removal from the bulk crystal", "definition": "[one Ru atom's share of the bulk crystal] + 2 HCl + CO → RuCl₂(CO) + H₂", "eV": {"r²SCAN+rVV10": 1.2, "rev-vdW-DF2": 1.49, "RPBE": 0.94}, "agreement": "The 2 methods with dispersion agree on the sign, and span 0.29 eV, or 24% of r²SCAN+rVV10's value. RPBE, without dispersion, has the same sign as r²SCAN+rVV10."}], "notes": ["In the search for the surface with 2 Cl and 1 CO on its Ru atom, the learned potential met a form 0.59 eV below its own lowest, in which a ligand was no longer bonded to the reacting atom, and which DFT didn't calculate. That form was passed over, so the state may be metastable.", "With 2 Cl and 1 CO, a CO is bound side-on, by its O too.", "For RuCl₂(CO), a form whose total moment is 2 μB smaller lies only 0.22 eV higher in r²SCAN+rVV10. The other methods didn't calculate it.", "In rev-vdW-DF2 the atoms' moments differ much from r²SCAN+rVV10's in the starting surface.", "In RPBE the atoms' moments differ much from r²SCAN+rVV10's in the starting surface."], "states": {"about": "All of these are r²SCAN+rVV10's, unless a key names another method. An atom's number is its place in the cell, and a bonded neighbour is any atom within about 1.3 times the sum of the covalent radii. Atoms' moments are Hirshfeld's. Where a molecule has no bound empty level, its LUMO is a state of its box. A d band's centre is taken from 10 eV below the Fermi level to 5 eV above. The dipole is the whole cell's, and is positive where its positive end is on top. Numbers differ from state to state. Positions are those of the reacting atom, its ligands and their bonded neighbours, or of the atoms around a vacancy, with the vacuum along +z.", "each": [{"state": "the starting surface", "formula": "Ru₇₆", "bonded_neighbours_Å": {"Ru76": "Ru69 2.41, Ru64 2.41, Ru68 2.41"}, "bonds_that_tie_it_to_the_surface_Å": {"Ru76": [2.41, 2.41, 2.41]}, "bader_charges_e": {"Ru76": 0.0}, "moments_muB": {"cell": 2.05, "Ru76": 1.57}, "work_function_eV": 4.77, "d_band_centres_from_the_fermi_level_eV": {"Ru76": -1.47}, "dipole_e_Å": 0.26, "positions_Å": "Ru64 10.79 4.57 10.15; Ru68 9.35 7.06 10.15; Ru69 12.23 7.06 10.15; Ru76 10.79 6.23 11.90"}, {"state": "the surface with 2 Cl on its Ru atom", "formula": "Ru₇₆Cl₂", "other_starts_relaxed_by_dft_lie_higher_by_eV": [0.0], "bonded_neighbours_Å": {"Ru76": "Cl77 2.29, Cl78 2.31, Ru68 2.35, Ru64 2.35, Ru69 2.90, Ru63 3.03"}, "bonds_that_tie_it_to_the_surface_Å": {"Ru76": [2.35, 2.35, 2.9, 3.03]}, "ligands'_bonds_to_metal_atoms_Å": ["Cl: Cl77–Ru69 2.44, Cl77–Ru76 2.29", "Cl: Cl78–Ru63 2.47, Cl78–Ru76 2.31"], "rise_from_its_starting_place_Å": 0.05, "bader_charges_e": {"Ru76": 0.39, "Cl77": -0.48, "Cl78": -0.5, "sum over the ligands": -0.98}, "work_function_eV": 5.02, "d_band_centres_from_the_fermi_level_eV": {"Ru76": -1.68}, "dipole_e_Å": 0.05}, {"state": "the surface with 2 Cl and 1 CO on its Ru atom", "formula": "Ru₇₆COCl₂", "other_starts_relaxed_by_dft_lie_higher_by_eV": [0.2, 0.31, 0.37], "bonded_neighbours_Å": {"Ru76": "C79 1.90, Cl77 2.39, Cl78 2.39, Ru69 2.47, Ru68 2.78, Ru73 2.78"}, "bonds_that_tie_it_to_the_surface_Å": {"Ru76": [2.47, 2.78, 2.78]}, "ligands'_bonds_to_metal_atoms_Å": ["Cl: Cl77–Ru74 2.47, Cl77–Ru76 2.39", "Cl: Cl78–Ru64 2.47, Cl78–Ru76 2.39", "CO: C79–Ru68 2.25, C79–Ru72 2.39, C79–Ru73 2.25, C79–Ru76 1.90, O80–Ru72 2.24"], "rise_from_its_starting_place_Å": 0.34, "bader_charges_e": {"Ru76": 0.59, "Cl77": -0.51, "Cl78": -0.51, "C79": 0.48, "sum over the ligands": -1.7}, "moments_muB": {"cell": 1.03, "Ru76": 0.8, "Cl77": 0.06, "Cl78": 0.06, "C79": 0.01}, "work_function_eV": 5.1, "d_band_centres_from_the_fermi_level_eV": {"Ru76": -1.45}, "dipole_e_Å": 0.0, "positions_Å": "Ru64 10.78 4.67 10.15; Ru68 9.44 7.02 10.11; Ru69 12.12 7.01 10.04; Ru72 8.06 9.36 10.14; Ru73 10.78 9.33 10.11; Ru74 13.48 9.35 10.15; Ru76 11.15 7.58 12.24; Cl77 13.09 8.93 12.56; Cl78 10.95 5.21 12.56; C79 9.55 8.50 11.80; O80 8.57 9.06 12.30"}, {"state": "CO", "formula": "CO", "bader_charges_e": {"C1": 1.21}}, {"state": "the surface without its Ru atom", "formula": "Ru₇₅", "work_function_eV": 5.07, "dipole_e_Å": 0.0}, {"state": "RuCl₂(CO)", "formula": "RuCOCl₂", "other_starts_relaxed_by_dft_lie_higher_by_eV": [0.0, 0.22, 0.86], "bonded_neighbours_Å": {"Ru1": "C4 1.79, Cl2 2.25, Cl3 2.25"}, "bader_charges_e": {"Ru1": 1.05, "Cl2": -0.48, "Cl3": -0.48, "C4": 1.06}, "moments_muB": {"molecule": 2.0, "Ru1": 1.74, "Cl2": 0.16, "Cl3": 0.16}, "homo_lumo_gap_eV": {"r²SCAN+rVV10": 1.0}, "positions_Å": "Ru1 7.93 7.86 7.26; Cl2 7.13 6.15 6.03; Cl3 8.89 9.82 7.81; C4 7.53 7.26 8.89; O5 7.27 6.87 9.94"}, {"state": "HCl", "formula": "HCl", "bonded_neighbours_Å": {"H1": "Cl2 1.28"}, "bader_charges_e": {"H1": 0.29, "Cl2": -0.29}}, {"state": "H₂", "formula": "H₂", "bonded_neighbours_Å": {"H1": "H2 0.74"}, "bader_charges_e": {"H1": 0.0, "H2": 0.0}}]}, "notes_on_the_results": {"doubts": ["The program warned of the electronic state or energy of the surface with 2 Cl on its Ru atom (unconfirmed state)."]}, "run_times": ["r²SCAN+rVV10 relaxation in our DFT code, with the learned potential PET-MAD choosing the steps, 7 runs (76 to 80 atoms): 628 to 3,881 s each on 32 vCPUs (AMD EPYC).", "r²SCAN+rVV10 single point in our DFT code, with a search for lower electronic states, 7 runs (76 to 80 atoms): 625 to 3,693 s each on 32 vCPUs (AMD EPYC, Intel Xeon).", "rev-vdW-DF2 single point in our DFT code, with a search for lower electronic states, 2 runs (76 to 80 atoms): 270 to 469 s each on 32 vCPUs (AMD EPYC).", "RPBE single point in our DFT code, with a search for lower electronic states, 2 runs (76 to 80 atoms): 282 to 363 s each on 32 vCPUs (AMD EPYC).", "search for low forms with the learned potential PET-MAD and D3(BJ), 4 runs (75 to 80 atoms): 657 to 1,339 s each on 16 vCPUs (AMD EPYC, Intel Xeon).", "anneals by molecular dynamics, and relaxations with a learned potential, and not DFT, 3 runs (75 to 80 atoms): 67 to 162 s each on one shared H100.", "rev-vdW-DF2 single point in our DFT code, with a search for lower electronic states, 2 runs (75 to 78 atoms): 595 to 968 s each on 16 vCPUs (AMD EPYC).", "RPBE single point in our DFT code, with a search for lower electronic states, 2 runs (75 to 78 atoms): 503 to 1,291 s each on 16 vCPUs (AMD EPYC, Intel Xeon).", "search for a molecule's low forms with the learned potential OrbMol-v2, 4 runs (2 to 5 atoms): 7 to 28 s each on 8 vCPUs (AMD EPYC).", "r²SCAN+rVV10 relaxation of a molecule in our DFT code, with the learned potential OrbMol-v2 choosing the steps, 7 runs (2 to 5 atoms): 10 to 252 s each on 16 vCPUs (AMD EPYC).", "r²SCAN+rVV10 single point of a molecule in our DFT code, with a search for lower electronic states, 4 runs (2 to 5 atoms): 36 to 363 s each on 8 vCPUs (AMD EPYC).", "rev-vdW-DF2 single point of a molecule in our DFT code, with a search for lower electronic states, 3 runs (2 atoms): 16 to 21 s each on 8 vCPUs (AMD EPYC).", "RPBE single point of a molecule in our DFT code, with a search for lower electronic states, 3 runs (2 atoms): 8 to 11 s each on 8 vCPUs (AMD EPYC).", "r²SCAN+rVV10 relaxation in our DFT code, with the learned potential PET-MAD choosing the steps (75 atoms): 186 s on 16 vCPUs (AMD EPYC).", "r²SCAN+rVV10 single point in our DFT code, with a search for lower electronic states (75 atoms): 2,138 s on 16 vCPUs (AMD EPYC).", "r²SCAN+rVV10 single point of a molecule in our DFT code, with a search for lower electronic states, 3 runs (5 atoms): 74 to 128 s each on 16 vCPUs (AMD EPYC).", "rev-vdW-DF2 single point of a molecule in our DFT code, with a search for lower electronic states (5 atoms): 60 s on 16 vCPUs (AMD EPYC).", "RPBE single point of a molecule in our DFT code, with a search for lower electronic states (5 atoms): 35 s on 16 vCPUs (AMD EPYC).", "r²SCAN+rVV10 single point of the bulk crystal in our DFT code, with a search for lower electronic states (2 atoms): 7 s on 16 vCPUs (AMD EPYC).", "rev-vdW-DF2 single point of the bulk crystal in our DFT code, with a search for lower electronic states (2 atoms): 6 s on 16 vCPUs (AMD EPYC).", "RPBE single point of the bulk crystal in our DFT code, with a search for lower electronic states (2 atoms): 5 s on 16 vCPUs (AMD EPYC)."]}